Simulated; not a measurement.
{"material": "amorphous Tm₀.₇La₀.₃O₁.₂₉N₀.₁₄ on GaN", "family": "amorphous insulators on GaN and silicon carbide", "design": {"channel": "GaN", "host": "Tm", "guest": "La", "share": 0.3, "nitrogen": 0.1}, "what": "one periodic stack of amorphous Tm₀.₇La₀.₃O₁.₂₉N₀.₁₄ and GaN(0001), with two interfaces", "formula": "Ga120La13Tm30H18N127O63", "method": "Quenched from the melt with the learned potential PET-MAD, and partly relaxed in r²SCAN (our DFT code) with the channel's inner planes held. The barriers use this stack's line-up, HSE06 edges for the channel, and dielectric-dependent PBE0 edges for the vibrating glass. The channel is two mirrored halves, whose backs are capped with hydrogen and face each other across a gap.", "check_against_measurements": {"summary": "Barriers for holes were compared with 18 photoemission values from three groups, mostly of simple oxides on GaN. A change of insulator within one group's values was 0.63 eV off, against 1.03 eV for predicting no change, but among the metal oxides alone it was hardly better than predicting no change. Barriers for electrons failed the same check (1.6 eV off, no better than no change), and oxynitrides, the interface's own dipole and the other properties are unchecked.", "properties": {"barrier for holes": {"bar": "missed, with an error in a change of 0.63 eV, where 0.5 was allowed and predicting no change gives 1.03", "least_change_taken_as_resolved": "0.65 eV"}}, "failed": {"barrier for electrons": "an error in a change of 1.63 eV, against a bar of 0.50 and 1.60 for predicting no change"}}, "known_limit": "Against 12 measured cases on GaN and SiC, ten of this method's conduction edges were within about 0.8 eV, as often high as low. MgO's was about 3 eV too low, and that of an oxide of Al and Ti 1.5 eV too high. So a change in the barrier for electrons between insulators was no better than predicting none. Where our DFT code holds a lanthanide's 4f shell in the core, it uses pslibrary's PAW files with an added f projector. That projector was set by agreement with VASP, so a repeat in VASP isn't wholly independent.", "caveats": ["The learned potential treated Tm as Lu. DFT has Tm with its 4f shell in the core, so the edges leave out any 4f levels.", "By our own rule, a cell is partly crystallised if its cations' strongest Bragg peak is over half a perfect crystal's. Glassy ones have 0.15 to 0.4 of it, and some lie between.", "The hybrid's gaps of these glasses can miss those of real films by about 2 eV either way. Silica's is 9.9 eV against a measured 8.9 (Afanas'ev and Stesmans, 2000), and MgO's barriers on GaN are 2.3 eV for holes and 0.1 for electrons, against a measured 1.2 and 2.8 (Supardan and colleagues, 2019)."], "quench_ps": 13.8, "partly_crystallised": false, "strongest_bragg_peak_of_the_cations": 0.413, "barriers_ev": {"electrons": 1.702, "holes": -0.658}, "r2scan_gap_at_one_k_point_ev": 1.165, "largest_force_left_ev_angstrom": 0.22, "structure_from_learned_potential": {"lattice_angstrom": [[9.567, 5.524, 0.0], [-9.567, 5.524, 0.0], [0.0, 0.0, 46.559]], "sites_fractional": [["Ga", 0.999, 0.4997, 0.603], ["Ga", 0.1644, 0.8307, 0.6045], ["Ga", 0.9911, 0.9904, 0.6026], ["Ga", 0.163, 0.3358, 0.5926], ["Ga", 0.3311, 0.6695, 0.6079], ["Ga", 0.3328, 0.1701, 0.602], ["Ga", 0.4909, 0.4948, 0.6029], ["Ga", 0.6646, 0.8299, 0.5944], ["Ga", 0.5011, 0.0016, 0.5947], ["Ga", 0.6618, 0.3314, 0.6052], ["Ga", 0.8341, 0.6637, 0.605], ["Ga", 0.8339, 0.162, 0.6055], ["N", 0.1674, 0.6669, 0.5895], ["N", 0.3312, 0.9995, 0.5892], ["N", 0.1595, 0.1636, 0.5888], ["N", 0.3313, 0.5048, 0.5885], ["N", 0.4973, 0.8314, 0.5884], ["N", 0.4979, 0.3337, 0.5882], ["N", 0.6637, 0.6615, 0.5895], ["N", 0.8306, 0.9973, 0.5877], ["N", 0.6696, 0.1676, 0.5888], ["N", 0.83, 0.4972, 0.5896], ["N", 0.9982, 0.8293, 0.589], ["N", 0.9936, 0.331, 0.5877], ["Ga", 0.1667, 0.6666, 0.5479], ["Ga", 0.3307, 0.9992, 0.5462], ["Ga", 0.1658, 0.1642, 0.5459], ["Ga", 0.3359, 0.5036, 0.5461], ["Ga", 0.4977, 0.8313, 0.5453], ["Ga", 0.5008, 0.3335, 0.5469], ["Ga", 0.6673, 0.6638, 0.5464], ["Ga", 0.8351, 0.0021, 0.5459], ["Ga", 0.6695, 0.1697, 0.5466], ["Ga", 0.8329, 0.4997, 0.5477], ["Ga", 0.9995, 0.8318, 0.5472], ["Ga", 0.9966, 0.3336, 0.5457], ["N", 0.0, 0.5, 0.5331], ["N", 0.1667, 0.8333, 0.5331], ["N", 0.0, 0.0, 0.5331], ["N", 0.1667, 0.3333, 0.5331], ["N", 0.3333, 0.6667, 0.5331], ["N", 0.3333, 0.1667, 0.5331], ["N", 0.5, 0.5, 0.5331], ["N", 0.6667, 0.8333, 0.5331], ["N", 0.5, 0.0, 0.5331], ["N", 0.6667, 0.3333, 0.5331], ["N", 0.8333, 0.6667, 0.5331], ["N", 0.8333, 0.1667, 0.5331], ["Ga", 0.0, 0.5, 0.4911], ["Ga", 0.1667, 0.8333, 0.4911], ["Ga", 0.0, 0.0, 0.4911], ["Ga", 0.1667, 0.3333, 0.4911], ["Ga", 0.3333, 0.6667, 0.4911], ["Ga", 0.3333, 0.1667, 0.4911], ["Ga", 0.5, 0.5, 0.4911], ["Ga", 0.6667, 0.8333, 0.4911], ["Ga", 0.5, 0.0, 0.4911], ["Ga", 0.6667, 0.3333, 0.4911], ["Ga", 0.8333, 0.6667, 0.4911], ["Ga", 0.8333, 0.1667, 0.4911], ["N", 0.1667, 0.6667, 0.4773], ["N", 0.3333, 1.0, 0.4773], ["N", 0.1667, 0.1667, 0.4773], ["N", 0.3333, 0.5, 0.4773], ["N", 0.5, 0.8333, 0.4773], ["N", 0.5, 0.3333, 0.4773], ["N", 0.6667, 0.6667, 0.4773], ["N", 0.8333, 1.0, 0.4773], ["N", 0.6667, 0.1667, 0.4773], ["N", 0.8333, 0.5, 0.4773], ["N", 0.0, 0.8333, 0.4773], ["N", 1.0, 0.3333, 0.4773], ["Ga", 0.1667, 0.6667, 0.4353], ["Ga", 0.3333, 1.0, 0.4353], ["Ga", 0.1667, 0.1667, 0.4353], ["Ga", 0.3333, 0.5, 0.4353], ["Ga", 0.5, 0.8333, 0.4353], ["Ga", 0.5, 0.3333, 0.4353], ["Ga", 0.6667, 0.6667, 0.4353], ["Ga", 0.8333, 1.0, 0.4353], ["Ga", 0.6667, 0.1667, 0.4353], ["Ga", 0.8333, 0.5, 0.4353], ["Ga", 0.0, 0.8333, 0.4353], ["Ga", 1.0, 0.3333, 0.4353], ["N", 0.0, 0.5, 0.4215], ["N", 0.1667, 0.8333, 0.4215], ["N", 0.0, 0.0, 0.4215], ["N", 0.1667, 0.3333, 0.4215], ["N", 0.3333, 0.6667, 0.4215], ["N", 0.3333, 0.1667, 0.4215], ["N", 0.5, 0.5, 0.4215], ["N", 0.6667, 0.8333, 0.4215], ["N", 0.5, 0.0, 0.4215], ["N", 0.6667, 0.3333, 0.4215], ["N", 0.8333, 0.6667, 0.4215], ["N", 0.8333, 0.1667, 0.4215], ["Ga", 0.0, 0.5, 0.3795], ["Ga", 0.1667, 0.8333, 0.3795], ["Ga", 0.0, 0.0, 0.3795], ["Ga", 0.1667, 0.3333, 0.3795], ["Ga", 0.3333, 0.6667, 0.3795], ["Ga", 0.3333, 0.1667, 0.3795], ["Ga", 0.5, 0.5, 0.3795], ["Ga", 0.6667, 0.8333, 0.3795], ["Ga", 0.5, 0.0, 0.3795], ["Ga", 0.6667, 0.3333, 0.3795], ["Ga", 0.8333, 0.6667, 0.3795], ["Ga", 0.8333, 0.1667, 0.3795], ["N", 0.1667, 0.6667, 0.3657], ["N", 0.3333, 1.0, 0.3657], ["N", 0.1667, 0.1667, 0.3657], ["N", 0.3333, 0.5, 0.3657], ["N", 0.5, 0.8333, 0.3657], ["N", 0.5, 0.3333, 0.3657], ["N", 0.6667, 0.6667, 0.3657], ["N", 0.8333, 1.0, 0.3657], ["N", 0.6667, 0.1667, 0.3657], ["N", 0.8333, 0.5, 0.3657], ["N", 0.0, 0.8333, 0.3657], ["N", 1.0, 0.3333, 0.3657], ["H", 0.3333, 1.0, 0.3438], ["H", 0.1667, 0.1667, 0.3438], ["H", 0.3333, 0.5, 0.3438], ["H", 0.5, 0.8333, 0.3438], ["H", 0.6667, 0.6667, 0.3438], ["H", 0.6667, 0.1667, 0.3438], ["H", 0.8333, 0.5, 0.3438], ["H", 0.0, 0.8333, 0.3438], ["H", 1.0, 0.3333, 0.3438], ["Ga", 0.001, 0.5004, 0.0], ["Ga", 0.1641, 0.8357, 0.9993], ["Ga", 0.988, 0.9895, 0.0007], ["Ga", 0.1588, 0.3181, 0.9975], ["Ga", 0.3278, 0.6616, 0.0019], ["Ga", 0.333, 0.1682, 0.0085], ["Ga", 0.4982, 0.5146, 0.0003], ["Ga", 0.6617, 0.851, 0.0006], ["Ga", 0.51, 0.9932, 0.9999], ["Ga", 0.6655, 0.3373, 0.9969], ["Ga", 0.8289, 0.665, 0.9973], ["Ga", 0.8171, 0.1586, 0.0012], ["N", 0.1647, 0.6697, 0.0141], ["N", 0.3399, 0.0007, 0.0122], ["N", 0.1587, 0.1547, 0.0153], ["N", 0.3224, 0.4909, 0.0138], ["N", 0.4889, 0.8241, 0.017], ["N", 0.5006, 0.342, 0.0119], ["N", 0.6695, 0.679, 0.0125], ["N", 0.8324, 0.0044, 0.0156], ["N", 0.6609, 0.174, 0.0139], ["N", 0.8299, 0.4993, 0.0124], ["N", 0.9953, 0.8272, 0.0137], ["N", 0.9934, 0.3261, 0.0118], ["Ga", 0.1667, 0.6671, 0.0559], ["Ga", 0.3341, 0.9972, 0.0562], ["Ga", 0.1634, 0.1656, 0.0571], ["Ga", 0.3317, 0.4987, 0.0557], ["Ga", 0.499, 0.8317, 0.0574], ["Ga", 0.5032, 0.337, 0.0562], ["Ga", 0.6685, 0.6695, 0.0551], ["Ga", 0.8332, 0.0004, 0.0569], ["Ga", 0.6664, 0.1683, 0.056], ["Ga", 0.8332, 0.5004, 0.0549], ["Ga", 0.9989, 0.8318, 0.0555], ["Ga", 0.9995, 0.3326, 0.055], ["N", 0.0, 0.5, 0.0695], ["N", 0.1667, 0.8333, 0.0695], ["N", 0.0, 0.0, 0.0695], ["N", 0.1667, 0.3333, 0.0695], ["N", 0.3333, 0.6667, 0.0695], ["N", 0.3333, 0.1667, 0.0695], ["N", 0.5, 0.5, 0.0695], ["N", 0.6667, 0.8333, 0.0695], ["N", 0.5, 0.0, 0.0695], ["N", 0.6667, 0.3333, 0.0695], ["N", 0.8333, 0.6667, 0.0695], ["N", 0.8333, 0.1667, 0.0695], ["Ga", 0.0, 0.5, 0.1116], ["Ga", 0.1667, 0.8333, 0.1116], ["Ga", 0.0, 0.0, 0.1116], ["Ga", 0.1667, 0.3333, 0.1116], ["Ga", 0.3333, 0.6667, 0.1116], ["Ga", 0.3333, 0.1667, 0.1116], ["Ga", 0.5, 0.5, 0.1116], ["Ga", 0.6667, 0.8333, 0.1116], ["Ga", 0.5, 0.0, 0.1116], ["Ga", 0.6667, 0.3333, 0.1116], ["Ga", 0.8333, 0.6667, 0.1116], ["Ga", 0.8333, 0.1667, 0.1116], ["N", 0.1667, 0.6667, 0.1253], ["N", 0.3333, 1.0, 0.1253], ["N", 0.1667, 0.1667, 0.1253], ["N", 0.3333, 0.5, 0.1253], ["N", 0.5, 0.8333, 0.1253], ["N", 0.5, 0.3333, 0.1253], ["N", 0.6667, 0.6667, 0.1253], ["N", 0.8333, 1.0, 0.1253], ["N", 0.6667, 0.1667, 0.1253], ["N", 0.8333, 0.5, 0.1253], ["N", 0.0, 0.8333, 0.1253], ["N", 1.0, 0.3333, 0.1253], ["Ga", 0.1667, 0.6667, 0.1673], ["Ga", 0.3333, 1.0, 0.1673], ["Ga", 0.1667, 0.1667, 0.1673], ["Ga", 0.3333, 0.5, 0.1673], ["Ga", 0.5, 0.8333, 0.1673], ["Ga", 0.5, 0.3333, 0.1673], ["Ga", 0.6667, 0.6667, 0.1673], ["Ga", 0.8333, 1.0, 0.1673], ["Ga", 0.6667, 0.1667, 0.1673], ["Ga", 0.8333, 0.5, 0.1673], ["Ga", 0.0, 0.8333, 0.1673], ["Ga", 1.0, 0.3333, 0.1673], ["N", 0.0, 0.5, 0.1811], ["N", 0.1667, 0.8333, 0.1811], ["N", 0.0, 0.0, 0.1811], ["N", 0.1667, 0.3333, 0.1811], ["N", 0.3333, 0.6667, 0.1811], ["N", 0.3333, 0.1667, 0.1811], ["N", 0.5, 0.5, 0.1811], ["N", 0.6667, 0.8333, 0.1811], ["N", 0.5, 0.0, 0.1811], ["N", 0.6667, 0.3333, 0.1811], ["N", 0.8333, 0.6667, 0.1811], ["N", 0.8333, 0.1667, 0.1811], ["Ga", 0.0, 0.5, 0.2231], ["Ga", 0.1667, 0.8333, 0.2231], ["Ga", 0.0, 0.0, 0.2231], ["Ga", 0.1667, 0.3333, 0.2231], ["Ga", 0.3333, 0.6667, 0.2231], ["Ga", 0.3333, 0.1667, 0.2231], ["Ga", 0.5, 0.5, 0.2231], ["Ga", 0.6667, 0.8333, 0.2231], ["Ga", 0.5, 0.0, 0.2231], ["Ga", 0.6667, 0.3333, 0.2231], ["Ga", 0.8333, 0.6667, 0.2231], ["Ga", 0.8333, 0.1667, 0.2231], ["N", 0.1667, 0.6667, 0.2369], ["N", 0.3333, 1.0, 0.2369], ["N", 0.1667, 0.1667, 0.2369], ["N", 0.3333, 0.5, 0.2369], ["N", 0.5, 0.8333, 0.2369], ["N", 0.5, 0.3333, 0.2369], ["N", 0.6667, 0.6667, 0.2369], ["N", 0.8333, 1.0, 0.2369], ["N", 0.6667, 0.1667, 0.2369], ["N", 0.8333, 0.5, 0.2369], ["N", 0.0, 0.8333, 0.2369], ["N", 1.0, 0.3333, 0.2369], ["H", 0.3333, 1.0, 0.2588], ["H", 0.1667, 0.1667, 0.2588], ["H", 0.3333, 0.5, 0.2588], ["H", 0.5, 0.8333, 0.2588], ["H", 0.6667, 0.6667, 0.2588], ["H", 0.6667, 0.1667, 0.2588], ["H", 0.8333, 0.5, 0.2588], ["H", 0.0, 0.8333, 0.2588], ["H", 1.0, 0.3333, 0.2588], ["O", 0.0052, 0.4864, 0.6422], ["Tm", 0.9767, 0.8222, 0.934], ["Tm", 0.3049, 0.4651, 0.9386], ["O", 0.3068, 0.1531, 0.862], ["Tm", 0.5436, 0.7943, 0.936], ["O", 0.4957, 0.8663, 0.8546], ["O", 0.3443, 0.6665, 0.9619], ["La", 0.2107, 0.7846, 0.8098], ["O", 0.2564, 0.3718, 0.6935], ["O", 0.5185, 0.3311, 0.6988], ["O", 0.6148, 0.1533, 0.8857], ["O", 0.6532, 0.1389, 0.6912], ["La", 0.3748, 0.985, 0.8795], ["Tm", 0.3838, 0.3407, 0.7329], ["Tm", 0.7374, 0.0047, 0.759], ["N", 0.6411, 0.3132, 0.6448], ["O", 0.5158, 0.6341, 0.9043], ["Tm", 0.5666, 0.8007, 0.8168], ["O", 0.4968, 0.6099, 0.842], ["N", 0.8542, 0.1527, 0.6445], ["O", 0.1678, 0.0557, 0.6918], ["O", 0.6256, 0.8675, 0.7256], ["Tm", 0.6925, 0.697, 0.7318], ["Tm", 0.6183, 0.495, 0.9349], ["O", 0.4752, 0.55, 0.7428], ["Tm", 0.0391, 0.0449, 0.7267], ["O", 0.3871, 0.0158, 0.8125], ["La", 0.0307, 0.6557, 0.7427], ["N", 0.3521, 0.6964, 0.6469], ["O", 0.1102, 0.0573, 0.8146], ["O", 0.312, 0.1712, 0.6403], ["La", 0.9425, 0.1204, 0.9327], ["O", 0.8847, 0.8193, 0.8932], ["O", 0.153, 0.8584, 0.8547], ["O", 0.4025, 0.3434, 0.9225], ["Tm", 0.3994, 0.5769, 0.6771], ["O", 0.7688, 0.9091, 0.8408], ["O", 0.0365, 0.5286, 0.9617], ["O", 0.1853, 0.5161, 0.9092], ["Tm", 0.6376, 0.4987, 0.6648], ["La", 0.6823, 0.5283, 0.7997], ["O", 0.0408, 0.4518, 0.7617], ["N", 0.17, 0.2701, 0.9592], ["O", 0.8436, 0.4662, 0.8199], ["O", 0.3171, 0.3443, 0.8], ["O", 0.6936, 0.9728, 0.9123], ["Tm", 0.1983, 0.7019, 0.9374], ["La", 0.3976, 0.7162, 0.7485], ["O", 0.2409, 0.6011, 0.7073], ["Tm", 0.9965, 0.8371, 0.6706], ["O", 0.1649, 0.8622, 0.9599], ["La", 0.9597, 0.6461, 0.8639], ["Tm", 0.7233, 0.0432, 0.8674], ["Tm", 0.2802, 0.4909, 0.8213], ["O", 0.5563, 0.914, 0.7817], ["O", 0.022, 0.6728, 0.9133], ["Tm", 0.9045, 0.8617, 0.8027], ["Tm", 0.051, 0.3768, 0.8695], ["O", 0.9558, 0.1509, 0.7041], ["Tm", 0.8234, 0.3107, 0.6637], ["La", 0.1304, 0.1996, 0.6604], ["N", 0.6315, 0.9766, 0.9703], ["Tm", 0.154, 0.6541, 0.6682], ["O", 0.2921, 0.8514, 0.7585], ["La", 0.4442, 0.3871, 0.8731], ["La", 0.7063, 0.322, 0.7293], ["O", 0.8443, 0.2554, 0.9401], ["Tm", 0.4768, 0.0517, 0.7722], ["Tm", 0.1023, 0.211, 0.7894], ["O", 0.8758, 0.861, 0.7074], ["O", 0.772, 0.1978, 0.8349], ["Tm", 0.0866, 0.3788, 0.7214], ["O", 0.8923, 0.4182, 0.8843], ["O", 0.063, 0.7321, 0.6984], ["O", 0.1171, 0.0381, 0.9148], ["O", 0.8267, 0.6616, 0.6446], ["O", 0.1597, 0.829, 0.6437], ["O", 0.9528, 0.1584, 0.8813], ["Tm", 0.3462, 0.1796, 0.8169], ["O", 0.5128, 0.566, 0.9616], ["O", 0.9743, 0.9763, 0.6416], ["Tm", 0.626, 0.1207, 0.9331], ["O", 0.687, 0.5043, 0.8905], ["O", 0.9236, 0.4143, 0.7034], ["O", 0.4562, 0.2271, 0.7595], ["O", 0.3837, 0.8052, 0.9105], ["Tm", 0.8809, 0.4572, 0.9307], ["Tm", 0.7015, 0.7169, 0.8689], ["N", 0.808, 0.6875, 0.8338], ["O", 0.0588, 0.3289, 0.819], ["O", 0.413, 0.0716, 0.9276], ["O", 0.013, 0.7685, 0.7841], ["O", 0.7724, 0.5564, 0.7451], ["O", 0.9347, 0.027, 0.7691], ["O", 0.8165, 0.6352, 0.9568], ["O", 0.6588, 0.339, 0.9556], ["O", 0.4701, 0.4891, 0.6418], ["O", 0.3503, 0.6722, 0.7975], ["La", 0.7454, 0.9775, 0.681], ["O", 0.61, 0.6507, 0.6888], ["Tm", 0.8833, 0.3288, 0.7977], ["Tm", 0.7122, 0.3254, 0.8561], ["Tm", 0.3573, 0.6548, 0.8773], ["O", 0.7017, 0.7637, 0.7804], ["O", 0.9263, 0.9431, 0.9634], ["O", 0.175, 0.5975, 0.8481], ["Tm", 0.2807, 0.1436, 0.9416], ["La", 0.0563, 0.0212, 0.8661], ["N", 0.7231, 0.1918, 0.7653], ["La", 0.4383, 0.1267, 0.6729], ["O", 0.5498, 0.3377, 0.8321], ["O", 0.1687, 0.2532, 0.7459], ["O", 0.2598, 0.4144, 0.8653]]}, "structure_after_r2scan": {"lattice_angstrom": [[9.567, 5.524, 0.0], [-9.567, 5.524, 0.0], [0.0, 0.0, 46.559]], "sites_fractional": [["Ga", 0.9978, 0.4951, 0.604], ["Ga", 0.1652, 0.8264, 0.6044], ["Ga", 0.9907, 0.9878, 0.603], ["Ga", 0.1634, 0.3344, 0.593], ["Ga", 0.3323, 0.6659, 0.6088], ["Ga", 0.3354, 0.1666, 0.6018], ["Ga", 0.4917, 0.492, 0.6044], ["Ga", 0.6647, 0.8291, 0.5959], ["Ga", 0.5014, 0.9999, 0.5961], ["Ga", 0.6627, 0.3288, 0.6068], ["Ga", 0.8359, 0.6618, 0.6053], ["Ga", 0.8313, 0.1572, 0.6058], ["N", 0.1672, 0.6617, 0.5897], ["N", 0.3312, 0.9958, 0.5889], ["N", 0.1608, 0.1619, 0.5892], ["N", 0.333, 0.5017, 0.5889], ["N", 0.497, 0.8295, 0.5887], ["N", 0.4998, 0.3325, 0.5886], ["N", 0.664, 0.6602, 0.5903], ["N", 0.8314, 0.9943, 0.5874], ["N", 0.6687, 0.166, 0.5889], ["N", 0.8307, 0.4951, 0.5899], ["N", 0.9994, 0.8279, 0.5891], ["N", 0.993, 0.3272, 0.588], ["Ga", 0.1666, 0.6656, 0.5483], ["Ga", 0.3312, 0.9987, 0.5465], ["Ga", 0.1658, 0.1639, 0.5464], ["Ga", 0.3363, 0.5035, 0.5467], ["Ga", 0.4979, 0.8315, 0.546], ["Ga", 0.5015, 0.3338, 0.5475], ["Ga", 0.6673, 0.6638, 0.5472], ["Ga", 0.8347, 0.0014, 0.5462], ["Ga", 0.6689, 0.1694, 0.5471], ["Ga", 0.8328, 0.4992, 0.5483], ["Ga", 0.9996, 0.8315, 0.5476], ["Ga", 0.9964, 0.3333, 0.5462], ["N", 0.0, 0.5, 0.5331], ["N", 0.1667, 0.8333, 0.5331], ["N", 0.0, 0.0, 0.5331], ["N", 0.1667, 0.3333, 0.5331], ["N", 0.3333, 0.6667, 0.5331], ["N", 0.3333, 0.1667, 0.5331], ["N", 0.5, 0.5, 0.5331], ["N", 0.6667, 0.8333, 0.5331], ["N", 0.5, 0.0, 0.5331], ["N", 0.6667, 0.3333, 0.5331], ["N", 0.8333, 0.6667, 0.5331], ["N", 0.8333, 0.1667, 0.5331], ["Ga", 0.0, 0.5, 0.4911], ["Ga", 0.1667, 0.8333, 0.4911], ["Ga", 0.0, 0.0, 0.4911], ["Ga", 0.1667, 0.3333, 0.4911], ["Ga", 0.3333, 0.6667, 0.4911], ["Ga", 0.3333, 0.1667, 0.4911], ["Ga", 0.5, 0.5, 0.4911], ["Ga", 0.6667, 0.8333, 0.4911], ["Ga", 0.5, 0.0, 0.4911], ["Ga", 0.6667, 0.3333, 0.4911], ["Ga", 0.8333, 0.6667, 0.4911], ["Ga", 0.8333, 0.1667, 0.4911], ["N", 0.1667, 0.6667, 0.4773], ["N", 0.3333, 1.0, 0.4773], ["N", 0.1667, 0.1667, 0.4773], ["N", 0.3333, 0.5, 0.4773], ["N", 0.5, 0.8333, 0.4773], ["N", 0.5, 0.3333, 0.4773], ["N", 0.6667, 0.6667, 0.4773], ["N", 0.8333, 1.0, 0.4773], ["N", 0.6667, 0.1667, 0.4773], ["N", 0.8333, 0.5, 0.4773], ["N", 0.0, 0.8333, 0.4773], ["N", 1.0, 0.3333, 0.4773], ["Ga", 0.1667, 0.6667, 0.4353], ["Ga", 0.3333, 1.0, 0.4353], ["Ga", 0.1667, 0.1667, 0.4353], ["Ga", 0.3333, 0.5, 0.4353], ["Ga", 0.5, 0.8333, 0.4353], ["Ga", 0.5, 0.3333, 0.4353], ["Ga", 0.6667, 0.6667, 0.4353], ["Ga", 0.8333, 1.0, 0.4353], ["Ga", 0.6667, 0.1667, 0.4353], ["Ga", 0.8333, 0.5, 0.4353], ["Ga", 0.0, 0.8333, 0.4353], ["Ga", 1.0, 0.3333, 0.4353], ["N", 0.0, 0.5, 0.4215], ["N", 0.1667, 0.8333, 0.4215], ["N", 0.0, 0.0, 0.4215], ["N", 0.1667, 0.3333, 0.4215], ["N", 0.3333, 0.6667, 0.4215], ["N", 0.3333, 0.1667, 0.4215], ["N", 0.5, 0.5, 0.4215], ["N", 0.6667, 0.8333, 0.4215], ["N", 0.5, 0.0, 0.4215], ["N", 0.6667, 0.3333, 0.4215], ["N", 0.8333, 0.6667, 0.4215], ["N", 0.8333, 0.1667, 0.4215], ["Ga", 0.0, 0.5, 0.3795], ["Ga", 0.1667, 0.8333, 0.3795], ["Ga", 0.0, 0.0, 0.3795], ["Ga", 0.1667, 0.3333, 0.3795], ["Ga", 0.3333, 0.6667, 0.3795], ["Ga", 0.3333, 0.1667, 0.3795], ["Ga", 0.5, 0.5, 0.3795], ["Ga", 0.6667, 0.8333, 0.3795], ["Ga", 0.5, 0.0, 0.3795], ["Ga", 0.6667, 0.3333, 0.3795], ["Ga", 0.8333, 0.6667, 0.3795], ["Ga", 0.8333, 0.1667, 0.3795], ["N", 0.1667, 0.6667, 0.3657], ["N", 0.3333, 1.0, 0.3657], ["N", 0.1667, 0.1667, 0.3657], ["N", 0.3333, 0.5, 0.3657], ["N", 0.5, 0.8333, 0.3657], ["N", 0.5, 0.3333, 0.3657], ["N", 0.6667, 0.6667, 0.3657], ["N", 0.8333, 1.0, 0.3657], ["N", 0.6667, 0.1667, 0.3657], ["N", 0.8333, 0.5, 0.3657], ["N", 0.0, 0.8333, 0.3657], ["N", 1.0, 0.3333, 0.3657], ["H", 0.3333, 1.0, 0.3438], ["H", 0.1667, 0.1667, 0.3438], ["H", 0.3333, 0.5, 0.3438], ["H", 0.5, 0.8333, 0.3438], ["H", 0.6667, 0.6667, 0.3438], ["H", 0.6667, 0.1667, 0.3438], ["H", 0.8333, 0.5, 0.3438], ["H", 0.0, 0.8333, 0.3438], ["H", 1.0, 0.3333, 0.3438], ["Ga", 0.0116, 0.5073, 0.0004], ["Ga", 0.1702, 0.841, 0.9994], ["Ga", 0.9899, 0.9941, 0.0006], ["Ga", 0.1669, 0.3239, 0.9978], ["Ga", 0.3353, 0.6674, 0.0015], ["Ga", 0.3357, 0.1734, 0.009], ["Ga", 0.5058, 0.5207, 0.0], ["Ga", 0.6638, 0.8592, 0.9996], ["Ga", 0.5127, 0.9945, 0.9995], ["Ga", 0.6704, 0.3388, 0.9968], ["Ga", 0.8338, 0.6686, 0.9978], ["Ga", 0.8347, 0.1827, 0.9966], ["N", 0.1728, 0.677, 0.0143], ["N", 0.3443, 0.0067, 0.0125], ["N", 0.1612, 0.1577, 0.0157], ["N", 0.3305, 0.4969, 0.0139], ["N", 0.4934, 0.8282, 0.0178], ["N", 0.5057, 0.346, 0.0119], ["N", 0.6756, 0.6854, 0.0126], ["N", 0.8356, 0.0159, 0.0138], ["N", 0.6679, 0.1759, 0.0131], ["N", 0.8363, 0.5022, 0.0124], ["N", 0.0001, 0.832, 0.0136], ["N", 0.0066, 0.3374, 0.013], ["Ga", 0.1678, 0.6679, 0.0557], ["Ga", 0.3351, 0.9979, 0.0559], ["Ga", 0.1632, 0.1657, 0.057], ["Ga", 0.3322, 0.4993, 0.0554], ["Ga", 0.4993, 0.832, 0.0576], ["Ga", 0.5044, 0.3381, 0.0559], ["Ga", 0.6695, 0.6711, 0.0547], ["Ga", 0.8329, 0.0025, 0.0553], ["Ga", 0.6679, 0.1684, 0.0549], ["Ga", 0.8341, 0.5006, 0.0546], ["Ga", 0.9994, 0.8325, 0.0553], ["Ga", 0.0001, 0.3327, 0.0547], ["N", 0.0, 0.5, 0.0695], ["N", 0.1667, 0.8333, 0.0695], ["N", 0.0, 0.0, 0.0695], ["N", 0.1667, 0.3333, 0.0695], ["N", 0.3333, 0.6667, 0.0695], ["N", 0.3333, 0.1667, 0.0695], ["N", 0.5, 0.5, 0.0695], ["N", 0.6667, 0.8333, 0.0695], ["N", 0.5, 0.0, 0.0695], ["N", 0.6667, 0.3333, 0.0695], ["N", 0.8333, 0.6667, 0.0695], ["N", 0.8333, 0.1667, 0.0695], ["Ga", 0.0, 0.5, 0.1116], ["Ga", 0.1667, 0.8333, 0.1116], ["Ga", 0.0, 0.0, 0.1116], ["Ga", 0.1667, 0.3333, 0.1116], ["Ga", 0.3333, 0.6667, 0.1116], ["Ga", 0.3333, 0.1667, 0.1116], ["Ga", 0.5, 0.5, 0.1116], ["Ga", 0.6667, 0.8333, 0.1116], ["Ga", 0.5, 0.0, 0.1116], ["Ga", 0.6667, 0.3333, 0.1116], ["Ga", 0.8333, 0.6667, 0.1116], ["Ga", 0.8333, 0.1667, 0.1116], ["N", 0.1667, 0.6667, 0.1253], ["N", 0.3333, 1.0, 0.1253], ["N", 0.1667, 0.1667, 0.1253], ["N", 0.3333, 0.5, 0.1253], ["N", 0.5, 0.8333, 0.1253], ["N", 0.5, 0.3333, 0.1253], ["N", 0.6667, 0.6667, 0.1253], ["N", 0.8333, 1.0, 0.1253], ["N", 0.6667, 0.1667, 0.1253], ["N", 0.8333, 0.5, 0.1253], ["N", 0.0, 0.8333, 0.1253], ["N", 1.0, 0.3333, 0.1253], ["Ga", 0.1667, 0.6667, 0.1673], ["Ga", 0.3333, 1.0, 0.1673], ["Ga", 0.1667, 0.1667, 0.1673], ["Ga", 0.3333, 0.5, 0.1673], ["Ga", 0.5, 0.8333, 0.1673], ["Ga", 0.5, 0.3333, 0.1673], ["Ga", 0.6667, 0.6667, 0.1673], ["Ga", 0.8333, 1.0, 0.1673], ["Ga", 0.6667, 0.1667, 0.1673], ["Ga", 0.8333, 0.5, 0.1673], ["Ga", 0.0, 0.8333, 0.1673], ["Ga", 1.0, 0.3333, 0.1673], ["N", 0.0, 0.5, 0.1811], ["N", 0.1667, 0.8333, 0.1811], ["N", 0.0, 0.0, 0.1811], ["N", 0.1667, 0.3333, 0.1811], ["N", 0.3333, 0.6667, 0.1811], ["N", 0.3333, 0.1667, 0.1811], ["N", 0.5, 0.5, 0.1811], ["N", 0.6667, 0.8333, 0.1811], ["N", 0.5, 0.0, 0.1811], ["N", 0.6667, 0.3333, 0.1811], ["N", 0.8333, 0.6667, 0.1811], ["N", 0.8333, 0.1667, 0.1811], ["Ga", 0.0, 0.5, 0.2231], ["Ga", 0.1667, 0.8333, 0.2231], ["Ga", 0.0, 0.0, 0.2231], ["Ga", 0.1667, 0.3333, 0.2231], ["Ga", 0.3333, 0.6667, 0.2231], ["Ga", 0.3333, 0.1667, 0.2231], ["Ga", 0.5, 0.5, 0.2231], ["Ga", 0.6667, 0.8333, 0.2231], ["Ga", 0.5, 0.0, 0.2231], ["Ga", 0.6667, 0.3333, 0.2231], ["Ga", 0.8333, 0.6667, 0.2231], ["Ga", 0.8333, 0.1667, 0.2231], ["N", 0.1667, 0.6667, 0.2369], ["N", 0.3333, 1.0, 0.2369], ["N", 0.1667, 0.1667, 0.2369], ["N", 0.3333, 0.5, 0.2369], ["N", 0.5, 0.8333, 0.2369], ["N", 0.5, 0.3333, 0.2369], ["N", 0.6667, 0.6667, 0.2369], ["N", 0.8333, 1.0, 0.2369], ["N", 0.6667, 0.1667, 0.2369], ["N", 0.8333, 0.5, 0.2369], ["N", 0.0, 0.8333, 0.2369], ["N", 1.0, 0.3333, 0.2369], ["H", 0.3333, 1.0, 0.2588], ["H", 0.1667, 0.1667, 0.2588], ["H", 0.3333, 0.5, 0.2588], ["H", 0.5, 0.8333, 0.2588], ["H", 0.6667, 0.6667, 0.2588], ["H", 0.6667, 0.1667, 0.2588], ["H", 0.8333, 0.5, 0.2588], ["H", 0.0, 0.8333, 0.2588], ["H", 1.0, 0.3333, 0.2588], ["O", 0.0006, 0.4717, 0.6426], ["Tm", 0.9895, 0.8264, 0.9346], ["Tm", 0.3193, 0.469, 0.9386], ["O", 0.3289, 0.1624, 0.8612], ["Tm", 0.5595, 0.7955, 0.9351], ["O", 0.5319, 0.8764, 0.8546], ["O", 0.3546, 0.667, 0.9619], ["La", 0.2253, 0.7933, 0.8101], ["O", 0.2343, 0.3725, 0.6895], ["O", 0.5179, 0.3429, 0.7027], ["O", 0.6401, 0.1563, 0.887], ["O", 0.6492, 0.1495, 0.6967], ["La", 0.4036, 0.9936, 0.8765], ["Tm", 0.4014, 0.352, 0.7428], ["Tm", 0.7727, 0.0517, 0.7487], ["N", 0.6462, 0.3101, 0.6466], ["O", 0.5388, 0.634, 0.9029], ["Tm", 0.5961, 0.8169, 0.8136], ["O", 0.5221, 0.6204, 0.8392], ["N", 0.8349, 0.1296, 0.6443], ["O", 0.1742, 0.0568, 0.6906], ["O", 0.6406, 0.8719, 0.7224], ["Tm", 0.7043, 0.7045, 0.7328], ["Tm", 0.6336, 0.5029, 0.9338], ["O", 0.4781, 0.5643, 0.7362], ["Tm", 0.0482, 0.0451, 0.7266], ["O", 0.4156, 0.0249, 0.8162], ["La", 0.0448, 0.6619, 0.7427], ["N", 0.3556, 0.6829, 0.6478], ["O", 0.1361, 0.0645, 0.8127], ["O", 0.3178, 0.1598, 0.64], ["La", 0.966, 0.1301, 0.9327], ["O", 0.9029, 0.8227, 0.8933], ["O", 0.1746, 0.8644, 0.8566], ["O", 0.4181, 0.3474, 0.9225], ["Tm", 0.408, 0.5752, 0.6809], ["O", 0.7998, 0.9242, 0.8391], ["O", 0.0577, 0.5345, 0.9624], ["O", 0.2102, 0.528, 0.9083], ["Tm", 0.6455, 0.5004, 0.666], ["La", 0.715, 0.539, 0.802], ["O", 0.0725, 0.4716, 0.7636], ["N", 0.1878, 0.2733, 0.9604], ["O", 0.8748, 0.4807, 0.8242], ["O", 0.3394, 0.3559, 0.7934], ["O", 0.721, 0.9834, 0.9139], ["Tm", 0.2186, 0.7101, 0.9362], ["La", 0.4174, 0.7411, 0.7473], ["O", 0.2507, 0.6081, 0.7087], ["Tm", 0.0108, 0.8362, 0.6703], ["O", 0.1795, 0.8692, 0.9601], ["La", 0.9811, 0.6522, 0.8664], ["Tm", 0.7522, 0.0527, 0.8681], ["Tm", 0.3074, 0.5052, 0.8183], ["O", 0.6008, 0.9338, 0.7768], ["O", 0.0289, 0.6696, 0.916], ["Tm", 0.921, 0.8711, 0.8022], ["Tm", 0.0659, 0.3775, 0.8666], ["O", 0.9345, 0.1357, 0.7095], ["Tm", 0.8217, 0.2941, 0.6666], ["La", 0.1453, 0.1998, 0.6587], ["N", 0.6074, 0.9568, 0.9688], ["Tm", 0.1543, 0.6401, 0.6691], ["O", 0.3204, 0.8784, 0.7603], ["La", 0.4639, 0.3976, 0.8728], ["La", 0.7159, 0.3383, 0.731], ["O", 0.8502, 0.2401, 0.9566], ["Tm", 0.5106, 0.0645, 0.7761], ["Tm", 0.1158, 0.2126, 0.7886], ["O", 0.891, 0.8564, 0.7073], ["O", 0.8251, 0.2273, 0.84], ["Tm", 0.0969, 0.3868, 0.7224], ["O", 0.9152, 0.4124, 0.8896], ["O", 0.0868, 0.7428, 0.6985], ["O", 0.1301, 0.0432, 0.9156], ["O", 0.8342, 0.6602, 0.6446], ["O", 0.1607, 0.8152, 0.6431], ["O", 0.9814, 0.1657, 0.8824], ["Tm", 0.3752, 0.1948, 0.8152], ["O", 0.5269, 0.5722, 0.9615], ["O", 0.9732, 0.9713, 0.642], ["Tm", 0.6343, 0.1155, 0.9346], ["O", 0.7095, 0.4955, 0.8912], ["O", 0.9382, 0.4246, 0.7041], ["O", 0.4849, 0.2426, 0.7666], ["O", 0.4063, 0.8113, 0.9094], ["Tm", 0.8941, 0.4584, 0.9338], ["Tm", 0.7241, 0.7356, 0.8673], ["N", 0.8405, 0.703, 0.8352], ["O", 0.0873, 0.3366, 0.8185], ["O", 0.427, 0.0694, 0.9263], ["O", 0.0283, 0.7743, 0.7832], ["O", 0.787, 0.5677, 0.745], ["O", 0.9387, 0.032, 0.7682], ["O", 0.8284, 0.6372, 0.9578], ["O", 0.6678, 0.3404, 0.9556], ["O", 0.472, 0.479, 0.6433], ["O", 0.3789, 0.6959, 0.7966], ["La", 0.7537, 0.9397, 0.6781], ["O", 0.6331, 0.6696, 0.6861], ["Tm", 0.9126, 0.347, 0.8], ["Tm", 0.7358, 0.3378, 0.8604], ["Tm", 0.3786, 0.6614, 0.8757], ["O", 0.714, 0.7473, 0.7813], ["O", 0.9317, 0.9468, 0.9631], ["O", 0.1983, 0.6087, 0.846], ["Tm", 0.3, 0.1448, 0.941], ["La", 0.0814, 0.0261, 0.8658], ["N", 0.7521, 0.2221, 0.7672], ["La", 0.4441, 0.1351, 0.6768], ["O", 0.5746, 0.3486, 0.8333], ["O", 0.1809, 0.2546, 0.7441], ["O", 0.2817, 0.4264, 0.8626]]}, "definitions": "The barrier for holes is the channel's valence edge less the insulator's, and that for electrons is the insulator's conduction edge less the channel's. By our own rule, the glass's valence edge passes over one filled level for every 20 anions, which in oxides usually puts it 0.2 to 0.7 eV under the highest, and with nitrogen can put it further. Its conduction edge passes over up to as many empty levels that are spread over fewer than ten atoms.", "run_times": ["r²SCAN and HSE06 on the channel's crystal in our DFT code (4 atoms): 11 s on 16 vCPUs (Intel Xeon).", "melt, quench and vibrations of the glass with PET-MAD, 6 runs (97 atoms): 993 to 2,987 s each on 4 vCPUs (AMD EPYC, Intel Xeon).", "r²SCAN relaxation of the glass in our DFT code, 6 runs (97 atoms): 182 to 923 s each on 16 vCPUs (AMD EPYC, Intel Xeon).", "levels of the glass in our DFT code, once with HSE06 and twice with dielectric-dependent PBE0, 6 runs (97 atoms): 268 to 730 s each on 16 vCPUs (AMD EPYC, Intel Xeon).", "melt and quench of the insulator on the channel with PET-MAD, 10 runs (281 atoms): 1,071 to 1,629 s each on 16 vCPUs (AMD EPYC).", "r²SCAN relaxation of the stack in our DFT code, 10 runs (371 atoms): 504 to 968 s each on 16 vCPUs (AMD EPYC, Intel Xeon)."]}